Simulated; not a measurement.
{"formula": "CuCoAlO4", "space_group": "P4_1", "property": "electric field gradients and quadrupole couplings", "method": {"name": "r²SCAN+U (U = 3 eV on Cu and 2.3 eV on Co)", "program": "dft", "known_error": "In our tests on 74 crystals, none a known magnet or with a U, 83 quadrupole couplings lay typically 10% from the measured ones, but small ones can be far off, and in four salts with nearly degenerate d orbitals Fe's Mössbauer splittings were mostly 1.6 to 3 times too large."}, "notes": ["The gradients are for atoms at rest. Vzz is the tensor's principal value of largest size. A coupling is the size of eQVzz/h, for the isotope's tabulated quadrupole moment Q (Stone, IAEA, INDC(NDS)-0833, 2021). A site's number counts its element's sites in the structure's order.", "The gradients are those of the magnetic state, whose order, uneven filling of the orbitals or slight distortion can give a site a gradient or an asymmetry that the structure's symmetry forbids. Where it makes a site's atoms differ, the largest is given. An NQR line leaves out the hyperfine field of that order, which would split it.", "The remaining notes are on the crystal's structure and ground state.", "In our tests on ten oxides and oxychlorides of divalent Cu, the gap in r²SCAN with a U missed measured ones by 0.4 eV on average, and was from 1.0 too narrow to 0.4 too wide.", "r²SCAN+U can choose the wrong magnetic order, or give one to a crystal that really has none.", "Where Cu is beyond divalent, the gap and the moments can be false: r²SCAN with a U gave both to LaCuO₃, whose films are paramagnetic metals (Wang et al., arXiv:2504.07369, 2025).", "With a U, an order of the d orbitals can distort a crystal far more than it really does."], "caution": "Some of these results are doubtful; see the notes after them.", "structure": {"cell": {"a": 5.634, "c": 8.27}, "sites": [["Cu", "4a", 0.2431, 0.2506, 0], ["Co", "4a", 0.0002, 0.7474, 0.1177], ["Al", "4a", 0.2517, 0.5037, 0.3701], ["O", "4a", 0.0245, 0.2537, 0.3866], ["O", "4a", 0.0262, 0.7503, 0.3486], ["O", "4a", 0.2525, 0.479, 0.5986], ["O", "4a", 0.255, 0.5172, 0.1384]], "relaxed_in": "r²SCAN+U (U = 3 eV on Cu and 2.3 eV on Co)", "starting_structure": "a calculated one from the Open Quantum Materials Database"}, "values": {"sites": {"Cu": {"Vzz_1e21_V_per_m2": -25.9, "asymmetry": 0.59, "Vzz_axis": "at right angles to c", "isotope": "63Cu", "quadrupole_coupling_size_MHz": 138, "highest_NQR_line_MHz": 72.8}, "Co": {"Vzz_1e21_V_per_m2": 0.96, "asymmetry": 0.96, "isotope": "59Co", "quadrupole_coupling_size_MHz": 9.73, "highest_NQR_line_MHz": 1.88}, "Al": {"Vzz_1e21_V_per_m2": -0.96, "asymmetry": 0.48, "isotope": "27Al", "quadrupole_coupling_size_MHz": 3.4, "highest_NQR_line_MHz": 0.979}, "O1": {"Vzz_1e21_V_per_m2": -3.99, "asymmetry": 0.25, "isotope": "17O", "quadrupole_coupling_size_MHz": 2.47, "highest_NQR_line_MHz": 0.732}, "O2": {"Vzz_1e21_V_per_m2": -4.51, "asymmetry": 0.3, "isotope": "17O", "quadrupole_coupling_size_MHz": 2.79, "highest_NQR_line_MHz": 0.822}, "O3": {"Vzz_1e21_V_per_m2": 4.51, "asymmetry": 0.16, "isotope": "17O", "quadrupole_coupling_size_MHz": 2.79, "highest_NQR_line_MHz": 0.834}, "O4": {"Vzz_1e21_V_per_m2": 5.01, "asymmetry": 0.62, "isotope": "17O", "quadrupole_coupling_size_MHz": 3.1, "highest_NQR_line_MHz": 0.874}}}, "ground_state": {"method": "r²SCAN+U", "program": "dft", "energy_above_hull_meV_per_atom": 31, "magnetic_order": "antiferromagnetic"}, "notes_on_the_results": {"notes": ["By Löwdin's projections, Cu's d orbitals hold 9.22 electrons, and dxy + dx²−y² − (dxz + dyz)/2 − dz² is −0.68, with z along the axis of Vzz. These counts move charge from anions to cations, so they compare only between sites with like neighbours, and to about 0.03 electron. A positive imbalance makes Vzz more positive, but uneven p orbitals, which aren't counted, often outweigh it.", "Where the asymmetry is near 1, Vzz's sign and axis say little.", "The remaining notes are on the crystal's structure and ground state.", "The crystal's relaxation began in space group P4_122 with 28 atoms in the primitive cell, and didn't keep that symmetry.", "The electrons with a U may settle in several states, and this is the lowest that a search found in this cell."]}, "run_times": {"this_property": ["r²SCAN+U single point with electric field gradients (56 atoms, 96 k-points, spin-polarised): 3.0 min on 16 vCPUs (AMD EPYC).", "r²SCAN+U single point (56 atoms, 96 k-points, spin-polarised): 2.1 min on 16 vCPUs (AMD EPYC).", "Together these used 82 vCPU-minutes."]}}